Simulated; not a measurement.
{"formula": "Sr2Cu3GaGe4", "space_group": "P-4m2", "property": "electric field gradients and quadrupole couplings", "method": {"name": "r²SCAN", "program": "dft", "known_error": "In our tests on 74 crystals, 83 quadrupole couplings of various elements lay typically 10% from the measured ones, and within 25% four times in five, though small ones can be far off."}, "notes": ["The gradients are for atoms at rest. Vzz is the tensor's principal value of largest size. A coupling is the size of eQVzz/h, for the isotope's tabulated quadrupole moment Q (Stone, IAEA, INDC(NDS)-0833, 2021). A site's number counts its element's sites in the structure's order."], "caution": "Some of these results are doubtful; see the notes after them.", "values": {"sites": {"Sr": {"Vzz_1e21_V_per_m2": 2.78, "asymmetry": 0.67, "isotope": "87Sr", "quadrupole_coupling_size_MHz": 20.5, "highest_NQR_line_MHz": 3.29}, "Cu1": {"Vzz_1e21_V_per_m2": -1.98, "asymmetry": 0.0, "Vzz_axis": "along c", "isotope": "63Cu", "quadrupole_coupling_size_MHz": 10.5, "highest_NQR_line_MHz": 5.27}, "Cu2": {"Vzz_1e21_V_per_m2": -2.0, "asymmetry": 0.13, "Vzz_axis": "along c (towards a neighbouring Ge)", "isotope": "63Cu", "quadrupole_coupling_size_MHz": 10.7, "highest_NQR_line_MHz": 5.34}, "Ga": {"Vzz_1e21_V_per_m2": -3.56, "asymmetry": 0.0, "isotope": "69Ga", "quadrupole_coupling_size_MHz": 14.7, "highest_NQR_line_MHz": 7.36}, "Ge1": {"Vzz_1e21_V_per_m2": -12.8, "asymmetry": 0.0, "isotope": "73Ge", "quadrupole_coupling_size_MHz": 60.7, "highest_NQR_line_MHz": 10.1}, "Ge2": {"Vzz_1e21_V_per_m2": -13.0, "asymmetry": 0.0, "isotope": "73Ge", "quadrupole_coupling_size_MHz": 61.8, "highest_NQR_line_MHz": 10.3}, "Ge3": {"Vzz_1e21_V_per_m2": 5.14, "asymmetry": 0.04, "isotope": "73Ge", "quadrupole_coupling_size_MHz": 24.3, "highest_NQR_line_MHz": 4.06}}}, "structure": {"cell": {"a": 4.214, "c": 10.621}, "sites": [["Sr", "2g", 0, 0.5, 0.2544], ["Cu", "1a", 0, 0, 0], ["Cu", "2g", 0, 0.5, 0.6281], ["Ga", "1b", 0.5, 0.5, 0], ["Ge", "1c", 0.5, 0.5, 0.5], ["Ge", "1d", 0, 0, 0.5], ["Ge", "2g", 0, 0.5, 0.8608]], "relaxed_in": "r²SCAN", "starting_structure": "a calculated one from the Alexandria database"}, "ground_state": {"method": "r²SCAN", "program": "dft", "energy_above_hull_meV_per_atom": 18, "magnetic_order": "none"}, "notes_on_the_results": {"notes": ["At Cu2, a coarser mesh of k-points changes the gradient by 6%.", "By Löwdin's projections, Cu1's d orbitals hold 9.72 electrons, and dxy + dx²−y² − (dxz + dyz)/2 − dz² is +0.02, with z along the axis of Vzz; Cu2's d orbitals hold 9.69 electrons, and dxy + dx²−y² − (dxz + dyz)/2 − dz² is −0.01, with z along the axis of Vzz. These counts move charge from anions to cations, so they compare only between sites with like neighbours, and to about 0.03 electron. A positive imbalance makes Vzz more positive, but uneven p orbitals, which aren't counted, often outweigh it.", "At Sr, Ga, Ge1, Ge2 and Ge3, a coarser mesh of k-points may change the gradient by up to a quarter, or by 0.04 × 10²¹ V/m² where it is small."]}, "run_times": {"this_property": ["r²SCAN single point with electric field gradients (10 atoms, 2,250 k-points): 34 s on 16 vCPUs (AMD EPYC).", "r²SCAN single point with electric field gradients (10 atoms, 968 k-points): 61 s on 4 vCPUs (AMD EPYC).", "r²SCAN single point (10 atoms, 486 k-points): 50 s on 4 vCPUs (AMD EPYC).", "Together these used 16 vCPU-minutes."]}}